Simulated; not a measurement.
{"formula": "CaCu3Ir4O12", "space_group": "Im-3", "property": "vacancy", "of": {"defect": "Ir vacancy", "charge": 0}, "method": {"name": "r²SCAN supercell, relaxed in a fixed cell", "program": "dft", "known_error": "In 25 pure metals the vacancy's energy was 0.3 eV from the measured one on average and up to 1.1 eV off; no alloy or metallic compound was checked, and of magnetic compounds only two oxides, whose O vacancies were 0.3 and 0.9 eV too high."}, "notes": ["It is in a ferrimagnetic supercell of 80 atoms that repeats every 10.5 Å.", "In the compound the chemical potential of Ir is at most its element's, and wherever it is lower, the vacancy costs less by as much.", "The values leave out spin–orbit coupling.", "The remaining notes are on the crystal's structure and ground state.", "r²SCAN binds monovalent Cu in oxides too weakly against divalent Cu and the metal, by about 0.1 eV for each Cu atom in our test against measurement. So it makes Cu₂O unstable against CuO and Cu, though the real one is stable.", "Without a U, r²SCAN can turn an insulating oxide or halide with moments into a metal.", "The magnetic orders were compared without spin–orbit coupling, which is strong on Ir, and can change which is lowest.", "r²SCAN can give a metal moments that are too large, or that the real one lacks, and can choose the wrong order."], "caution": "The crystal's structure or ground state is in some doubt; see the notes after the results.", "values": {"formation_energy_with_its_atom_put_in_its_element_eV": 1.65, "the_same_with_no_atom_moved_eV": 3.52, "element_as": "fcc Ir (space group Fm-3m)", "change_of_net_moment_muB": 3.6}, "structure": {"cell": {"a": 7.458}, "sites": [["Ca", "2a", 0, 0, 0], ["Cu", "6b", 0, 0.5, 0.5], ["Ir", "8c", 0.25, 0.25, 0.25], ["O", "24g", 0, 0.1701, 0.3072]], "relaxed_in": "r²SCAN", "starting_structure": "a calculated one from the Materials Project"}, "ground_state": {"method": "r²SCAN", "program": "dft", "energy_above_hull_meV_per_atom": 61, "magnetic_order": "ferrimagnetic", "kind_of_order_is_decided_in_this_method": false}, "notes_on_the_results": {"notes": ["Relaxing moves the nearest atoms: 6 O by 0.11 Å outwards.", "A learned potential (PET-OMat) gave DFT its first guess, and found no other low minimum by pushing the atoms around this vacancy. From the undistorted crystal, DFT reached the same energy.", "The remaining notes are on the crystal's structure and ground state.", "The magnetic order is undecided, since the lowest states are too close to rank with confidence.", "Spin–orbit coupling takes the ground state's density of states at the Fermi level from 0.34 to 0.48 per eV per atom."]}, "run_times": {"this_property": ["The learned potential PET-OMat, relaxations of a supercell with a vacancy (79 atoms, 1 defect position): 45 s on 16 vCPUs (Intel Xeon).", "r²SCAN relaxation in a fixed cell, 3 runs (3×3×3 k-mesh, spin-polarised): from 75 s (79 atoms, 6 steps) to 96 s (80 atoms, 6 steps) on 16 vCPUs (AMD EPYC), summing to 4.3 min.", "r²SCAN single point, 3 runs (spin-polarised): from 18 s (20 atoms, 864 k-points) to 4.7 min (79 atoms, 6×6×6 k-mesh) on 16 vCPUs (AMD EPYC), summing to 5.6 min.", "r²SCAN single point (20 atoms, 108 k-points, spin-polarised): 16 s on 4 vCPUs (AMD EPYC).", "Together these used 2.9 vCPU-hours.", "Its runs, timed or not, include those on the perfect crystal, but not any shared ones behind its element's energy."]}}